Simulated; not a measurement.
{"formula": "Nb2Br8Cl", "space_group": "P-1", "property": "orbital make-up of the electronic states", "method": {"name": "r²SCAN+rVV10, with Löwdin's projections of the states", "program": "our DFT code", "known_error": "In our tests on 61 crystals, our DFT code and VASP agreed within 0.05 eV on a centre and 1 point on a share nine times in ten, but another choice of orbitals often changes a share by 10 to 60% of itself, and typically moves a centre by 0.1 eV, or by 0.3 for an early metal's d and 0.7 for a metal's p."}, "notes": ["Our DFT code projects the states on free atoms' orbitals, made orthogonal by Löwdin's method, and our own script averages over energy, so counts and shares are approximate.", "A shell's centre is the mean energy of the middle 80% of its filled states, over all its element's atoms, and its marks are the means around their 10% and 90% points. Its count includes its share of the bonds, so a formally empty shell has one too.", "Energies are from the valence-band top, and states are counted down to −17 eV. A shell may have gaps between its marks, so its centre is a mean and needn't be a level. Weight in a distant band can pull a mark far out, and the centre too.", "The shares of the highest filled and the lowest empty state are means over any states that are degenerate with them. Those within 0.3 eV can differ, since a flatter band nearby can outweigh that state.", "The rest of the states lies in shells that aren't named, such as most elements' outer s, or in no orbital, as between the atoms. Most metals' empty p shells aren't projected on, so their neighbours' counts and shares take in part of that weight.", "These states are calculated without spin–orbit coupling, which would split Br 4p.", "The remaining notes are on the crystal's structure and ground state.", "Without a U, the gap in r²SCAN+rVV10 of a compound with moments on an open d shell can be several times too narrow.", "r²SCAN+rVV10 can choose the wrong magnetic order, or give one to a crystal that really has none."], "structure": {"cell": {"a": 6.611, "b": 7.423, "c": 7.949, "alpha": 76.69, "beta": 77.83, "gamma": 74.02}, "sites": [["Nb", "2i", 0.1179, 0.8796, 0.2884], ["Br", "2i", 0.1838, 0.2739, 0.6271], ["Br", "2i", 0.1965, 0.8037, 0.6015], ["Br", "2i", 0.3408, 0.1134, 0.1967], ["Br", "2i", 0.3883, 0.6056, 0.2056], ["Cl", "1a", 0, 0, 0]], "relaxed_in": "r²SCAN+rVV10", "starting_structure": "a calculated one from the Alexandria database"}, "values": {"filled_shells": {"Nb 4d": {"electrons_per_atom": 3.7, "centre_eV": null, "lower_mark_eV": null, "upper_mark_eV": -1.3}, "Br 4p": {"electrons_per_atom": 5.2, "centre_eV": -3.09, "lower_mark_eV": -4.8, "upper_mark_eV": -1.7}, "Cl 3p": {"electrons_per_atom": 5.3, "centre_eV": -4.45, "lower_mark_eV": -6.3, "upper_mark_eV": -2.2}}, "shares_within_0.3_eV_of_the_valence_band_top_percent": {"Nb 4d": 68, "Br 4p": 28, "the rest": 3}, "shares_within_0.3_eV_of_the_conduction_band_bottom_percent": {"Nb 4d": 66, "Br 4p": 23, "Cl 3p": 8, "the rest": 3}, "shares_of_the_highest_filled_state_percent": {"Nb 4d": 66, "Br 4p": 31, "the rest": 3}, "shares_of_the_lowest_empty_state_percent": {"Nb 4d": 68, "Br 4p": 18, "Cl 3p": 10, "the rest": 3}}, "ground_state": {"method": "r²SCAN+rVV10", "program": "our DFT code", "energy_above_hull_meV_per_atom": 73, "magnetic_order": "antiferromagnetic"}, "notes_on_the_results": {"notes": ["Part of Nb 4d lies far down, among the s bands, which pull its lower mark down to −10.1 eV, and can pull its centre too, which comes out at −4.15 eV, so neither is given as a value.", "The remaining notes are on the crystal's structure and ground state.", "The crystal's relaxation began in space group C2/m with 11 atoms in the primitive cell, and didn't keep that symmetry."]}, "run_times": {"this_property": ["Our DFT code, r²SCAN+rVV10 single point with density of states (22 atoms, 45 k-points, 270-point k-mesh for the density of states, spin-polarised): 2.3 min on 16 vCPUs (Intel Xeon)."]}}